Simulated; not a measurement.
{"formula": "V2Cr3", "space_group": "I4/mmm", "property": "magnetic moments under pressure", "method": {"name": "r²SCAN, from cells of slightly less and more volume with the shape and atoms relaxed, at 0 K", "program": "dft", "known_error": "In our tests of r²SCAN on three strongly magnetic metals, the net moment's fall with pressure was within 12% of the measured one in two of them, but three times too small in YFe₂, and in 29 crystals whose d ln m/d ln V was 1 or more, another meta-GGA found no magnetic order in half, and typically differed by a factor of two in the rest."}, "notes": ["r²SCAN can give V, Cr or Mn moments that are too large, or that the real metal lacks, and may then make it far too soft. In one test, on ten metals in which a third or more of the atoms were of those elements and had at least 1 μB, three bulk moduli were 24 to 43% below the measured ones, and the rest within 18%.", "The remaining notes are on the crystal's structure and ground state.", "r²SCAN puts the magnetic metals Cr, Fe and Co too low in energy beside many of their compounds, so one that has been made can seem unstable, most of all where that element is among its competing phases.", "r²SCAN can give a metal moments that are too large, or that the real one lacks, and can choose the wrong order."], "structure": {"cell": {"a": 2.937, "c": 14.774}, "sites": [["V", "4e", 0, 0, 0.4021], ["Cr", "2a", 0, 0, 0], ["Cr", "4e", 0, 0, 0.2018]], "relaxed_in": "r²SCAN", "starting_structure": "a calculated one from the Alexandria database"}, "values": {"log_moment_slope_with_log_volume": 3.69, "hydrostatic_bulk_modulus_GPa": 117}, "ground_state": {"method": "r²SCAN", "program": "dft", "energy_above_hull_meV_per_atom": 25, "magnetic_order": "antiferromagnetic"}, "notes_on_the_results": {"notes": ["With 2% less and more volume (steps of 0.02 in ln V), and the shape and atoms relaxed, in the same magnetic order, the pressure changes by +2.43 and −2.26 GPa, which is a bulk modulus of 117 GPa. Each 1% of volume changes a by 0.34% and c by 0.33%.", "The integral of the spin density's size, which is 1.69 μB per atom, changes by −7.73% when squeezed and by +7.05% when stretched, so d ln m/d ln V is 3.69."]}, "run_times": {"this_property": ["r²SCAN relaxation in a fixed cell, 7 runs (10 atoms, 676 k-points, spin-polarised): from 9 s (2 steps) to 23 s (3 steps) on 16 vCPUs (Intel Xeon), summing to 1.8 min."]}}